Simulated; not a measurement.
{"formula": "C17H16ClN2O2P", "space_group": "P-1", "property": "spin–orbit splittings at the band edges", "method": {"name": "r²SCAN with spin–orbit coupling", "program": "dft", "known_error": "In our tests on 11 semiconductors with no atom heavier than tellurium, r²SCAN's split-off energies were typically 5% under the measured ones (in Carrier and Wei, arXiv:cond-mat/0403409), while its gaps are usually too narrow, and its spin splittings have had only one test against measurement (Sakano et al., arXiv:1205.3005)."}, "notes": ["The bands, and so the gap, were made self-consistent with spin–orbit coupling, with no atom moved.", "The crystal has an inversion, which with time reversal keeps every level twofold, so no band's spins are split.", "Coordinates of k are in the reciprocal axes of the conventional cell.", "The remaining notes are on the crystal's structure and ground state.", "In a crystal of molecules, the gap in r²SCAN+rVV10 was typically 35 to 45% narrower than by G₀W₀ in our tests."], "structure": {"cell": {"a": 6.846, "b": 8.45, "c": 14.235, "alpha": 83.11, "beta": 81.22, "gamma": 77.93}, "sites": [["C", "2i", 0.0138, 0.2682, 0.0146], ["C", "2i", 0.0516, 0.0894, 0.1592], ["C", "2i", 0.1271, 0.1966, 0.0871], ["C", "2i", 0.1384, 0.9454, 0.8432], ["C", "2i", 0.1568, 0.6735, 0.242], ["C", "2i", 0.1737, 0.7689, 0.9879], ["C", "2i", 0.2245, 0.5138, 0.2199], ["C", "2i", 0.2491, 0.8768, 0.9169], ["C", "2i", 0.2872, 0.7841, 0.225], ["C", "2i", 0.3057, 0.6784, 0.5559], ["C", "2i", 0.3639, 0.1703, 0.4851], ["C", "2i", 0.3754, 0.7406, 0.6257], ["C", "2i", 0.4243, 0.4623, 0.1819], ["C", "2i", 0.4013, 0.694, 0.4615], ["C", "2i", 0.4367, 0.2304, 0.5589], ["C", "2i", 0.444, 0.4294, 0.8343], ["C", "2i", 0.4874, 0.7314, 0.1863], ["H", "2i", 0.0018, 0.7126, 0.2733], ["H", "2i", 0.0715, 0.3531, 0.9595], ["H", "2i", 0.1232, 0.4284, 0.2327], ["H", "2i", 0.1267, 0.0807, 0.5645], ["H", "2i", 0.1577, 0.0596, 0.4421], ["H", "2i", 0.2013, 0.0252, 0.7865], ["H", "2i", 0.2612, 0.7135, 0.0448], ["H", "2i", 0.2739, 0.2246, 0.0887], ["H", "2i", 0.3061, 0.7377, 0.6992], ["H", "2i", 0.288, 0.4715, 0.8631], ["H", "2i", 0.3629, 0.2152, 0.6314], ["H", "2i", 0.3455, 0.6477, 0.4052], ["H", "2i", 0.3954, 0.9065, 0.9178], ["H", "2i", 0.4168, 0.1398, 0.3377], ["H", "2i", 0.4114, 0.1829, 0.8273], ["H", "2i", 0.477, 0.337, 0.1663], ["P", "2i", 0.1958, 0.9925, 0.2539], ["O", "2i", 0.0548, 0.99, 0.3464], ["O", "2i", 0.3762, 0.0715, 0.2497], ["N", "2i", 0.2087, 0.0955, 0.4988], ["N", "2i", 0.4628, 0.1883, 0.3954], ["Cl", "2i", 0.1032, 0.5824, 0.5847]], "relaxed_in": "r²SCAN+rVV10", "starting_structure": "a measured one from the Crystallography Open Database"}, "values": {"r²SCAN_gap_without_the_coupling_eV": 2.87, "r²SCAN_gap_with_the_coupling_eV": 2.87, "valence_top_at": "near k = (0.5, 0, 0.33)", "conduction_bottom_at": "zone-boundary point k = (0, 0.5, 0.5)", "valence_spin_splitting_meV": 0, "valence_spin_splitting_coefficient_α_eV_Å": 0, "conduction_spin_splitting_meV": 0, "conduction_spin_splitting_coefficient_α_eV_Å": 0}, "ground_state": {"method": "r²SCAN+rVV10", "program": "dft", "energy_above_hull_meV_per_atom": 205, "magnetic_order": "none"}, "notes_on_the_results": {"notes": ["Without the coupling, neither edge is a threefold level that lies clear of the other bands, so no split-off energy is given."]}, "run_times": {"this_property": ["r²SCAN single point, 2 runs (78 atoms): 13 s (18 k-points) and 43 s (60 k-points) on 16 vCPUs (Intel Xeon).", "r²SCAN single point with band energies, 2 runs (78 atoms, 18 k-points): 27 s (bands at 60 k-points) and 38 s (bands at 51 k-points) on 16 vCPUs.", "r²SCAN+SOC single point with band energies (78 atoms, 18 k-points, with a search for the band edges over many further k-points): 62 s on 16 vCPUs (Intel Xeon).", "Together these used 49 vCPU-minutes."]}}